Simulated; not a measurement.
{"formula": "LiUO2(BO3)", "space_group": "P2_1/c", "property": "band gap", "method": {"name": "HSE06, without phonons or spin–orbit coupling, but for the values that name the coupling", "program": "dft"}, "notes": ["The change that spin–orbit coupling makes to the gap is from HSE06 made self-consistent with it."], "values": {"band_gap_eV": 3.95, "gap_type": "direct", "valence_top_at": "Γ", "conduction_bottom_at": "Γ", "least_direct_gap_eV": 3.95, "band_gap_with_spin_orbit_eV": 3.77, "least_direct_gap_with_spin_orbit_eV": 3.77}, "structure": {"cell": {"a": 5.778, "b": 10.586, "c": 6.848, "beta": 105.25}, "sites": [["Li", "4e", 0.0514, 0.2289, 0.125], ["U", "4e", 0.3997, 0.5655, 0.7285], ["B", "4e", 0.2794, 0.6476, 0.2001], ["O", "4e", 0.147, 0.7435, 0.67], ["O", "4e", 0.1617, 0.05, 0.1791], ["O", "4e", 0.3472, 0.5856, 0.0477], ["O", "4e", 0.3517, 0.1759, 0.7143], ["O", "4e", 0.3588, 0.5903, 0.3863]], "relaxed_in": "r²SCAN", "starting_structure": "a measured one from the Crystallography Open Database"}, "ground_state": {"method": "r²SCAN", "program": "dft", "energy_above_hull_meV_per_atom": 0, "band_gap_eV": 2.34, "band_gap_with_spin_orbit_eV": 2.14, "magnetic_order": "none"}, "notes_on_the_results": {"notes": ["A uranyl group also absorbs light from about 2.5 eV (Skrodzki et al., 2018, Sci. Rep. 8, 11629), by an excitation within the group, which a band gap leaves out."]}, "run_times": {"this_property": ["HSE06 single point with band energies, 2 runs (32 atoms): 90 s (12 k-points, bands at 1 k-point) and 3.5 min (24 k-points, bands at 4 k-points) on 16 vCPUs (AMD EPYC).", "HSE06+SOC single point with band energies (32 atoms, 12 k-points, bands at 1 k-point): 6.3 min on 32 vCPUs (AMD EPYC).", "Together these used 4.7 vCPU-hours."]}}